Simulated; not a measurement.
{"formula": "MoO3", "space_group": "Pna2_1", "property": "point defect", "of": {"defect": "Cl on O's site", "site": ["O", "4a", 0.1987, 0.2867, 0.4594]}, "method": {"name": "r²SCAN supercell at one k-point, searched from several starting structures in PBEsol, relaxed in VASP, given its energies by single points in our DFT code, corrected for its size, and set against HSE06's band edges", "program": "VASP 6.6.1 for the supercells' structures, with our DFT code for their energies, our DFT code for the band edges and the permittivity, and pydefect 0.10.1 for the correction", "known_error": "Twenty donors' levels were 0.15 eV from measured ones on average, but the seven deeper than 0.1 eV were 0.4 off and the worst 1.4; formation energies were 0.5 eV off for Schottky and Frenkel pairs, nearly all in halides, and a like calculation of neutral oxygen vacancies was 0.8 eV off. All those tests but the oxygen vacancies' had VASP's energies for the supercells, and not our DFT code's. The cells weren't relaxed again in our DFT code, which would usually change the energies only slightly."}, "notes": ["Charges from +1 to −1 were calculated, in a supercell of 64 atoms whose images lie 10.6 Å apart. There, at one mean-value k-point, away from Γ, VASP relaxed nine defect structures with PBEsol, and then, with r²SCAN, the best at each charge that the defect held. A relaxation stops, often at its first step in the second functional, once it is predicted to gain under 4 meV more in the first or 8 meV in the second, and that gain is counted. One that runs out of steps may have up to 50 meV left. The size correction (after Kumagai and Oba) uses a static permittivity of 10 to 125 by axis. Of three sites it is on the one that is lowest at a charge of +1, by 0.00 and 0.54 eV in PBEsol. Its other charges were started only there, and on another site its levels may differ.", "Only the nearest neighbours are listed, so longer bonds may be left out. In such a compound of Mo, HSE06's gap may be too wide as well as too narrow, and the levels' depths err with it. The edges' error also passes into the formation energies of charged states, and of those with a shallow or localised carrier.", "The remaining notes are on the crystal's structure and ground state.", "The gap in r²SCAN is typically 20 to 30% too narrow, by our tests."], "caution": "Some of these results are doubtful; see the notes after them.", "structure": {"cell": {"a": 5.587, "b": 5.423, "c": 7.164}, "sites": [["Mo", "4a", 0.0834, 0.006, 0], ["O", "4a", 0.0083, 0.9309, 0.2479], ["O", "4a", 0.1987, 0.2867, 0.4594], ["O", "4a", 0.2512, 0.7711, 0.5362]], "relaxed_in": "r²SCAN", "starting_structure": "a calculated one from the Alexandria database"}, "values": {"host_band_gap_eV": 3.08, "stable_charges": [1, 0], "further_charges_may_be_stable": true, "transition_levels": [{"charges": "+1/0", "above_valence_band_eV": null, "below_conduction_band_eV": null}], "formation_energy_with_fermi_level_at_valence_band_top_eV": {"+1": -0.83, "0": null}, "formation_energy_with_fermi_level_in_mid_gap_eV": 0.71, "growth_for_these_energies": {"favours_the_defect": "most", "chemical_potentials_from_elements_at_0_K_eV": {"Cl": -1.2, "O": -1.23}, "in_equilibrium_with": ["Cl₂ gas at 1000 K and 1 bar", "solid Mo₉O₂₆ from the Materials Project"]}, "unpaired_electrons": {"+1": 0, "0": 1}}, "ground_state": {"method": "r²SCAN", "program": "our DFT code", "energy_above_hull_meV_per_atom": 0, "magnetic_order": "none"}, "notes_on_the_results": {"notes": ["Aligned by the mean electrostatic potential, HSE06's valence-band top lies 0.65 eV below r²SCAN's, and its conduction-band bottom 0.24 eV above r²SCAN's, whose gap is 2.19 eV with the supercell's settings. Unless it is said below, a deep level stays put while those edges move, so its depth changes by that edge's shift.", "The formation energies and levels are from single points in our DFT code with r²SCAN, at the same k-point, on the structures that VASP relaxed: the perfect cell's and the defect's at a charge of +1, and also as the trapped electron distorts it. The elements' energies are our DFT code's too, as the chemical potentials are. The structures, the spins, the orbitals that decide which states count and the relaxation that follows a capture are VASP's. So are r²SCAN's own gap and band edges above.", "It isn't known whether the defect can turn negative.", "At a charge of +1, it has 2 Mo at 2.40 to 2.46 Å and 6 O at 2.65 to 2.90 Å, where O had 2 Mo at 1.73 to 2.26 Å and 5 O at 2.67 to 2.86 Å, and lies 0.7 Å off the site. At a charge of 0 the defect has the localised electron. 38% of its orbital is on one Mo, with 21% in all on two more Mo nearby. The first Mo's 6 bonds to O, of 1.71 to 2.20 Å, change by between −0.02 and +0.07 Å.", "The following capture's numbers are only for information, and aren't settled, since the energy of one of its two charges isn't. At a charge of 0 the defect can capture a hole from the valence-band top, which frees 2.33 eV. The atoms then move, by 5.7 amu^½ Å in mass-weighted distance, and give 0.34 eV to phonons, so the emission peaks at 1.98 eV. Of that relaxation, 0.33 eV is the correction for the cell's size, mostly for the ions' polarisation beyond it. The motion and its forces are only those within the cell. They relax too little within the cell for the phonons' energy to be told from noise, but by a classical estimate the band is 0.31 eV wide at half its height at 300 K. As it came, that energy is 387 meV, for a Huang–Rhys factor of 0.9, which is only for information. The two states' parabolas cross 2.9 eV up, which is the classical barrier to capture without light. Any error in HSE06's gap passes into these energies.", "At a charge of −1 the extra electrons spread widely from each of the search's usual starting structures that settled in PBEsol, whose conduction band lies too low. So three distorted starting structures were relaxed again at a k-point where that band lies 0.56 eV higher. None gave a settled structure with those electrons localised in the gap. A DX centre isn't ruled out.", "At a charge of 0 the electron is loosely trapped. In our tests such ones came out up to 1.1 eV deeper than in HSE06, so that charge's energy and levels aren't settled.", "These numbers aren't settled, and are only for information. With the Fermi level at the valence-band top, the formation energy came out at 1.50 eV at a charge of 0. A localised carrier's energy is from an orbital of the distorted cell without it, and moves with its band edge from r²SCAN to HSE06. Counted from the valence-band top, the runs put the level (+1/0) at 2.33 eV.", "Cl₂ and O₂ are taken as no richer than at 1000 K and 1 bar, and all else is at 0 K. With the Fermi level less than 0.83 eV above the valence-band top its energy is below zero, so it would form until it had pushed the Fermi level back."]}, "run_times": {"this_property": ["Our DFT code, r²SCAN single point, 4 runs: from 8 s (16 atoms, 48 k-points) to 15 s (64 atoms, 1 k-point, charged cell) on 4 vCPUs, summing to 51 s.", "Our DFT code, HSE06 single point with band energies (16 atoms, 54 k-points, bands at 3 k-points): 83 s on 16 vCPUs (AMD EPYC).", "Our DFT code, r²SCAN single point with band energies, 2 runs (16 atoms, 96 k-points): 16 s (bands at 4 k-points) and 54 s (bands at 14 k-points) on 4 vCPUs.", "Our DFT code, r²SCAN DFPT Γ-point phonons, permittivity and Born charges with their ground state (16 atoms, 72 k-points, further k-points of its own for the field's response): 51 s on 16 vCPUs (AMD EPYC).", "Our DFT code, r²SCAN DFPT Γ-point phonons with their ground state (16 atoms, 280 k-points): 91 s on 16 vCPUs (AMD EPYC).", "pydefect, finite-size charge corrections, 15 runs: 2 to 4 s each on 4 vCPUs (AMD EPYC), summing to 40 s.", "Its runs, timed or not, include those on the perfect crystal, and any on an element, but not those behind its hull of competing phases."]}}